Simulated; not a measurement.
{"formula": "C18H30CdN4O6S2", "space_group": "P-1", "property": "relaxed structure and formation energy", "method": {"name": "r²SCAN+rVV10", "program": "dft", "known_error": "On molecular and organic crystals with hydrogen in our tests, none with a Hubbard U, it put 14 formation energies 0.1 eV per atom below their measured enthalpies, and made volumes 5% too small, on average. Its competing phases and elements may have used any of our builds. Put on one zero, their energies agreed within 0.13 meV per atom in nine of ten, but about one magnetic run in fifty ended in another state."}, "notes": ["The hull is built from a list of measured and predicted phases of these elements, in the same method. Most of those were relaxed by a learned potential and then loosely by DFT, which in a few left the potential's cell as it was.", "The formation energy leaves out zero-point energy, which matters with so much hydrogen, and in our tests those of compounds rich in N–H bonds lay 0.06 to 0.19 eV per atom below their measured enthalpies.", "An organic compound can lie far above the hull and still keep, since its bonds change only over high barriers.", "The groups are judged by their atoms' distances, and leave out bonds to metals.", "A label such as N1 counts that element's sites, in the structure's order.", "The formation energy is relative to N₂ molecules, H₂ molecules, hcp Cd, graphite, O₂ molecules and orthorhombic S₈.", "Our list of phases has no other structure of this formula, so none was compared.", "The gap in r²SCAN+rVV10 is typically 20 to 30% too narrow, by our tests."], "structure": {"cell": {"a": 8.255, "b": 8.385, "c": 8.432, "alpha": 88.03, "beta": 67.4, "gamma": 91.34}, "sites": [["N", "2i", 0.1271, 0.8856, 0.7283], ["N", "2i", 0.2277, 0.188, 0.8467], ["H", "2i", 0.0316, 0.6474, 0.7632], ["H", "2i", 0.0555, 0.9066, 0.6551], ["H", "2i", 0.0727, 0.3811, 0.8456], ["H", "2i", 0.1743, 0.3909, 0.9963], ["H", "2i", 0.1411, 0.5106, 0.4102], ["H", "2i", 0.1727, 0.1919, 0.6262], ["H", "2i", 0.2471, 0.6771, 0.6061], ["H", "2i", 0.2088, 0.6863, 0.8287], ["H", "2i", 0.2382, 0.2321, 0.3515], ["H", "2i", 0.301, 0.4319, 0.7747], ["H", "2i", 0.3324, 0.1629, 0.8781], ["H", "2i", 0.3518, 0.9493, 0.5058], ["H", "2i", 0.3863, 0.9296, 0.7009], ["H", "2i", 0.3998, 0.2158, 0.5846], ["H", "2i", 0.4825, 0.1742, 0.0874], ["Cd", "1a", 0, 0, 0], ["C", "2i", 0.1556, 0.714, 0.7314], ["C", "2i", 0.1923, 0.3577, 0.8672], ["C", "2i", 0.2486, 0.4855, 0.2917], ["C", "2i", 0.2771, 0.1508, 0.6653], ["C", "2i", 0.2971, 0.9736, 0.6426], ["C", "2i", 0.305, 0.3285, 0.2586], ["C", "2i", 0.3289, 0.6084, 0.173], ["C", "2i", 0.4422, 0.296, 0.1095], ["C", "2i", 0.4711, 0.5802, 0.0154], ["O", "2i", 0.1042, 0.7937, 0.3854], ["O", "2i", 0.1987, 0.8518, 0.0764], ["O", "2i", 0.4006, 0.9031, 0.218], ["S", "2i", 0.2513, 0.8056, 0.2195]], "relaxed_in": "r²SCAN+rVV10", "before_relaxation": {"source": "a measured one from the Crystallography Open Database", "space_group": "P-1", "cell": {"a": 8.431, "b": 8.524, "c": 8.561, "alpha": 87.65, "beta": 67.48, "gamma": 88.91}, "sites": [["N", "2i", 0.1279, 0.8883, 0.7331], ["N", "2i", 0.2168, 0.1831, 0.8488], ["H", "2i", 0.0532, 0.6644, 0.785], ["H", "2i", 0.0603, 0.9108, 0.6739], ["H", "2i", 0.0888, 0.378, 0.8321], ["H", "2i", 0.1505, 0.3763, 0.9832], ["H", "2i", 0.1585, 0.5217, 0.3827], ["H", "2i", 0.1841, 0.1836, 0.6275], ["H", "2i", 0.212, 0.688, 0.6141], ["H", "2i", 0.2355, 0.6933, 0.7868], ["H", "2i", 0.2482, 0.2617, 0.333], ["H", "2i", 0.2823, 0.4085, 0.7976], ["H", "2i", 0.3079, 0.1621, 0.8786], ["H", "2i", 0.3386, 0.9509, 0.5283], ["H", "2i", 0.3748, 0.9338, 0.6949], ["H", "2i", 0.3775, 0.1982, 0.6036], ["H", "2i", 0.4745, 0.1974, 0.0932], ["Cd", "1a", 0, 0, 0], ["C", "2i", 0.1599, 0.7189, 0.7294], ["C", "2i", 0.1816, 0.3508, 0.867], ["C", "2i", 0.2501, 0.4974, 0.2837], ["C", "2i", 0.2702, 0.1457, 0.6694], ["C", "2i", 0.2928, 0.9723, 0.6479], ["C", "2i", 0.3049, 0.3403, 0.2537], ["C", "2i", 0.3311, 0.6142, 0.1676], ["C", "2i", 0.4396, 0.3016, 0.1102], ["C", "2i", 0.4726, 0.5801, 0.0139], ["O", "2i", 0.1123, 0.8054, 0.3737], ["O", "2i", 0.2079, 0.8628, 0.0727], ["O", "2i", 0.4019, 0.8994, 0.2152], ["S", "2i", 0.2569, 0.8122, 0.213]]}}, "values": {"formation_energy_eV_per_atom": -0.312, "energy_above_hull_meV_per_atom": 168, "cohesive_energy_eV_per_atom": 4.45, "band_gap_eV": 2.91, "gap_is_direct": false, "least_direct_gap_eV": 2.93, "density_g_per_cm3": 1.77, "volume_Å3_per_atom": 8.82, "magnetic_order": "none", "covalent_groups_of_non_metals_per_formula_unit": {"C4H12N2": 2, "C10H6O6S2": 1}, "dimensions_of_bonding": 1, "is_polar": false, "nearest_neighbours_Å": {"N–H": 1.02, "H–C": 1.08, "C–C": 1.37, "O–S": 1.46, "Cd–O": 2.35}, "neighbours": {"N1 and N2": "1 H at 1.02 Å, 2 C at 1.46 to 1.47 Å (C–N–C 110°) and 1 Cd at 2.35 to 2.37 Å", "H1, H3, H4, H5, H6, H7, H8, H9, H10, H12, H13, H14 and H15": "1 C at 1.08 to 1.10 Å", "H2": "1 N at 1.02 Å, facing 1 O at 2.39 Å (N–H···O 126°)", "H11": "1 N at 1.02 Å, facing 1 O at 2.13 Å (N–H···O 145°)", "Cd": "2 O at 2.35 Å and 4 N (2 at 2.35 and 2 at 2.37 Å) [CdO₂N₄ octahedron, angles 78 to 102°]", "C1 and C2": "3 H at 1.09 to 1.10 Å and 1 N at 1.46 Å", "C3, C6 and C8": "1 H at 1.08 Å and 2 C at 1.37 to 1.42 Å (C–C–C 120 to 121°)", "C4 and C5": "2 H at 1.09 to 1.10 Å (108 to 109° apart), 1 N at 1.47 Å and 1 C at 1.51 Å (N–C–C 111°)", "C7": "2 C at 1.37 and 1.43 Å (121° apart) and 1 S at 1.79 Å", "C9": "3 C (1 at 1.42, 1 at 1.43 and 1 at 1.44 Å)", "O1 and O3": "1 S at 1.46 Å", "O2": "1 S at 1.47 Å and 1 Cd at 2.35 Å (S–O–Cd 144°)", "S": "3 O (2 at 1.46 and 1 at 1.47 Å) and 1 C at 1.79 Å"}, "lowest_mixture_of_other_formulas": [{"formula": "C", "share_of_atoms": 0.279}, {"formula": "NH3·H2O", "space_group": "Pbca", "share_of_atoms": 0.23, "formation_energy_eV_per_atom": -0.675}, {"formula": "H2O", "space_group": "R-3", "share_of_atoms": 0.197, "formation_energy_eV_per_atom": -1.067, "structure_is_from": "the Materials Project"}, {"formula": "(NH4)2S", "space_group": "Fm-3m", "share_of_atoms": 0.18, "formation_energy_eV_per_atom": -0.377, "structure_is_from": "OQMD"}, {"formula": "CH4", "space_group": "I-43m", "share_of_atoms": 0.082, "formation_energy_eV_per_atom": -0.258, "structure_is_from": "the Materials Project"}, {"formula": "CdS", "space_group": "P6_3mc", "share_of_atoms": 0.033, "formation_energy_eV_per_atom": -0.786, "structure_is_from": "the Materials Project"}], "energy_above_that_mixture_meV_per_atom": 168}, "measured": ["Measured at an unlisted temperature: a = 8.431 Å, b = 8.524 Å, c = 8.561 Å, α = 87.65°, β = 67.48° and γ = 88.91° (Cai et al., Journal of the Chemical Society, Dalton Transactions, 2001; COD 7010709). The relaxed volume is 5.2% smaller. In the measured cell, the relaxed fractional coordinates put every atom but H within 0.14 Å of its measured place, and every H within 0.35 Å. A measured place of H is often rough, above all where it was found with X-rays, which hardly see H and put it too near the atom that it is bonded to."], "notes_on_the_results": {"notes": ["DFT reaches this structure both by itself and after a learned potential has taken the relaxation's first steps. No distortion of lower symmetry was looked for, except any that an order of spins or orbitals brings, so the crystal may be unstable against one.", "Its volume ends 5% smaller than in the measured structure from which it began. The calculation leaves out thermal and zero-point expansion.", "Through its 4 N and 2 O, Cd shares corners with 2 S. Through its 3 O, S shares a corner with 1 Cd. That count leaves out C.", "The strongest bonds, judged by their lengths, form chains, and the shortest contact between those is H–O at 2.13 Å. Between atoms other than H it is N–O at 3.02 Å.", "No moments survive from a start with parallel spins.", "The band gap is indirect, from Γ to the zone-boundary point k = (0, 0, 0.5). The least direct gap lies at Γ. Here k is in the reciprocal axes of the conventional cell."]}, "run_times": {"relaxation_and_ground_state": ["The learned potential PET-MAD, first guess at the structure, which DFT may not use (61 atoms): 51 s on 4 vCPUs (AMD EPYC).", "r²SCAN+rVV10 single point, 2 runs (61 atoms, 3×3×3 k-mesh, spin-polarised): 16 to 24 s each on 16 vCPUs (AMD EPYC).", "r²SCAN+rVV10 relaxation, 5 runs (61 atoms): from 11 s (3×3×3 k-mesh, 2 steps) to 51 s (3×3×3 k-mesh, 14 steps) on 16 vCPUs (AMD EPYC), summing to 2.3 min.", "r²SCAN+rVV10 single point with band energies, 2 runs (61 atoms, 3×3×3 k-mesh): 20 s (bands at 38 k-points) and 33 s (bands at 106 k-points) on 16 vCPUs (AMD EPYC).", "Together these used 65 vCPU-minutes."]}}